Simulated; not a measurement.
{"formula": "BaSm2Sc2O7", "space_group": "P4_2/mnm", "property": "elastic stiffness", "method": {"name": "r²SCAN, from the stresses under strains of about 1% with the atoms relaxed, at 0 K", "program": "our DFT code", "known_error": "In our tests of r²SCAN on semiconductors and insulators without moments, the bulk modulus was typically 6% from the measured one (167 crystals), and the shear modulus 4%, mostly too high (57)."}, "notes": ["The constants are the independent ones, in Voigt's notation, with x along a and y in the plane of a and b.", "The first three moduli are a polycrystal's, as Hill's means of Reuss's and Voigt's bounds, and they give the sound speeds and the Debye temperature. The hydrostatic bulk modulus is a single crystal's, in the limit of zero pressure. The minimum conductivity is Cahill's estimate of what vibrations alone would carry in the same solid fully disordered, at high temperature, and isn't the crystal's.", "An elastically stable crystal can still have unstable vibrations.", "With 4f held in the core, any softening from those electrons' order or their response to a strain is left out. In our tests on 19 such crystals of trivalent lanthanides, eight of them elements, the bulk modulus was typically 4% from the measured one.", "The remaining notes are on the crystal's structure and ground state.", "Sm is calculated as trivalent, with its 4f electrons held in the core, so their moment and levels are left out. Its PAW file is pslibrary's, regenerated with an added f projector that was set by agreement with VASP.", "Sm's empty 4f level may really lie below the conduction band, and narrow the gap.", "The gap in r²SCAN is usually too narrow, unless a real 4f level lies inside it."], "structure": {"cell": {"a": 5.786, "c": 20.087}, "sites": [["Ba", "4f", 0.2391, 0.2391, 0], ["Sm", "8j", 0.2221, 0.2221, 0.1847], ["Sc", "8j", 0.2416, 0.2416, 0.3968], ["O", "4e", 0, 0, 0.0946], ["O", "4e", 0, 0, 0.3682], ["O", "4g", 0.2855, 0.7145, 0], ["O", "8h", 0, 0.5, 0.1157], ["O", "8j", 0.3177, 0.3177, 0.289]], "relaxed_in": "r²SCAN", "starting_structure": "a calculated one from the Materials Project"}, "values": {"bulk_modulus_GPa": 149, "shear_modulus_GPa": 78.6, "young_modulus_GPa": 200, "poisson_ratio": 0.28, "elastically_stable": true, "elastic_constants_GPa": {"C11": 251, "C12": 88.8, "C13": 105, "C33": 240, "C44": 81.8, "C66": 82.5}, "density_g_per_cm3": 6.32, "hydrostatic_bulk_modulus_GPa": 149, "bulk_modulus_bounds_GPa": [149, 149], "shear_modulus_bounds_GPa": [78.3, 78.9], "universal_anisotropy_index": 0.03, "bulk_over_shear_modulus": 1.89, "young_moduli_along_x_y_z_GPa": [197, 197, 176], "linear_compressibilities_along_x_y_z_per_TPa": [2.27, 2.27, 2.18], "longitudinal_sound_speed_km_per_s": 6.33, "transverse_sound_speed_km_per_s": 3.53, "mean_sound_speed_km_per_s": 3.93, "debye_temperature_K": 485, "minimum_lattice_thermal_conductivity_W_per_m_K": 1.3}, "ground_state": {"method": "r²SCAN", "program": "our DFT code", "energy_above_hull_meV_per_atom": 0, "magnetic_order_without_4f_moments": "none"}, "run_times": {"this_property": ["Our DFT code, r²SCAN relaxation in a fixed cell for the elastic constants, 5 runs (48 atoms, 32 k-points): from 28 s (2 steps) to 81 s (5 steps) on 16 vCPUs, summing to 4.7 min."]}}